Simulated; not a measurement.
{"formula": "Mg2Ti2Ir3", "space_group": "R-3m", "property": "Mössbauer parameters", "of": {"nucleus": "193Ir"}, "method": {"name": "r²SCAN", "program": "dft", "known_error": "These runs use's own PAW data, which differ from the ground state's."}, "notes": ["Spin–orbit coupling is left out, which can move the gradients at and beside Ir. In our tests it moved some heavy elements' by next to nothing, and Bi's in Bi₂Se₃ by over half."], "structure": {"cell": {"a": 4.37, "c": 21.213}, "sites": [["Mg", "6c", 0, 0, 0.1308], ["Ti", "6c", 0, 0, 0.3811], ["Ir", "3a", 0, 0, 0], ["Ir", "6c", 0, 0, 0.2608]], "relaxed_in": "r²SCAN", "starting_structure": "a calculated one from the Alexandria database"}, "values": {"sites": {"Ir1": {"isomer_shift_mm_per_s": 0.62, "quadrupole_splitting_mm_per_s": -0.77, "Vzz_1e21_V_per_m2": -5.02, "asymmetry": 0, "Vzz_axis": "along c (towards a neighbouring Mg)"}, "Ir2": {"isomer_shift_mm_per_s": 1.56, "quadrupole_splitting_mm_per_s": 1.82, "Vzz_1e21_V_per_m2": 11.8, "asymmetry": 0, "Vzz_axis": "along c (along its bonds to Mg and Ti)"}}, "mean_isomer_shift_mm_per_s": 1.25}, "ground_state": {"method": "r²SCAN", "program": "dft", "energy_above_hull_meV_per_atom": 78, "magnetic_order": "none"}, "notes_on_the_results": {"notes": ["The parameters are for atoms at rest. Velocities are for the γ ray of 73 keV. The splitting has the sign of eQVzz, for the ground level's tabulated quadrupole moment Q of +751 mb (Stone, IAEA, INDC(NDS)-0833, 2021). A site's number counts its element's sites in the structure's order.", "By Löwdin's projections in the DFT code, Ir1's d orbitals hold 8.17 electrons, and dxy + dx²−y² − (dxz + dyz)/2 − dz² is −0.11, with z along the axis of Vzz; Ir2's d orbitals hold 8.30 electrons, and dxy + dx²−y² − (dxz + dyz)/2 − dz² is −0.04, with z along the axis of Vzz. These counts move charge from anions to cations, so they compare only between sites with like neighbours, and to about 0.03 electron. A positive imbalance makes Vzz more positive, but uneven p orbitals, which aren't counted, often outweigh it.", "The isomer shift is against Ir metal, from the density at the nucleus by a straight line that is fitted to the measured shifts of 7 sites. So few sites make the known error itself unsure, and five of them are complex ions, which we calculated in salts of our own choice."]}, "run_times": {"this_property": ["r²SCAN single point with electric field gradients (7 atoms, 4,000 k-points): 64 s on 4 vCPUs (Intel Xeon).", "r²SCAN single point with electric field gradients on a coarser k-mesh as a check (7 atoms, 1,728 k-points): 51 s on 4 vCPUs (Intel Xeon).", "r²SCAN single point (7 atoms, 864 k-points): 26 s on 4 vCPUs (Intel Xeon).", "Together these used 9.4 vCPU-minutes."]}}